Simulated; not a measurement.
{"property": "formation energy and charge levels of a defect in a 2D semiconductor or insulator", "host": "monolayer MoS₂ (2H) under 2% biaxial compression", "formula": "MoS2", "defect": "an adatom of In", "symbol": "In_ad", "series": ["Adatoms on monolayer MoS₂ under 2% biaxial compression, with what is put in changing", "In_ad in monolayer MoS₂, with the biaxial strain changing"], "method": "Plane-wave PAW DFT in our DFT code, on a free-standing monolayer that repeats only in its plane, with no symmetry and no vibrations. r²SCAN+rVV10 made 78 rough relaxations in a cell of 48 sites at one k-point, from different sites, remade bonds, random moves and net spins, and from the lowest neutral shapes among 120 relaxations in a learned potential. The search had no starts from the learned potential PET-MAD. In 3,051 other cases its starts gave a neutral form over 0.1 eV (4% of a typical gap) below the other first starts' in 1.0%, and such a form of another defect in 2.4%. That test covered only neutral states. r²SCAN+rVV10 relaxed the lowest few at each charge in the main cell of 108 sites at Γ, and HSE06, which has no dispersion here, relaxed the lowest few of those, and each charge's shape at the next. r²SCAN+rVV10 also tried HSE06's lowest. rev-vdW-DF2 relaxed only r²SCAN+rVV10's lowest, or failing that HSE06's. Each of these three functionals has its own lattice, which is strained and held. Forces were brought under 0.025 eV/Å. The charges from −2 to +2 were tried. The screened hybrid is a single point on HSE06's structure. It is r²SCAN with a share of exact exchange that follows the sheet's calculated screening, from 6% at short range to 100% at long range. Spin–orbit coupling is only in the values that name it, which are single points with any moment along the normal. Each listed charge's lowest state in the main cell was tested by our DFT code's search for lower electronic states. A charged cell is corrected to a lone defect by our own form of the dielectric-slab correction (after Komsa and others, Phys. Rev. X 4, 031044), with r²SCAN+rVV10's static polarisabilities and the far atoms' potentials.", "lab_check_and_known_error": "This kind missed its lab check for levels, sites and ionisation energies, and passed it for the type of doping. The levels were measured by tunnelling in Mo and W dichalcogenides on substrates, while these sheets are free, and are themselves uncertain by 0.1 to 0.35 eV. With spin–orbit shifts added, HSE06's one-electron levels missed 21 measured depths by 0.30 eV on average (14% of the gap, against a mark of 10%), mostly by being shallower, and ordered 87% of clearly different pairs rightly. Its charge transition levels missed 12 by 0.29 eV (15%), the screened hybrid's by 0.27 (14%), and both ordered only 55% rightly. HSE06 had the measured type of doping in 24 of 26 cases, and the site, shape or spin in 10 of 14, some of them measured on thicker crystals, and two hosts' ionisation energies missed by 3% on average. Before doubtful measurements were set aside those were 25 of 29, 10 of 15 and, for three hosts, 6%. No formation energy was checked against a measurement. In r²SCAN+rVV10, and mostly in Mo and W dichalcogenides, a cell about twice as large moved formation energies and levels by 0.02 eV on average (under 1% of the mean energy or gap), though a shallow carrier's can move by 0.2. In that functional VASP repeated 49 formation energies to 0.02 eV on average (0.7% of their mean size), and 99 levels to under 0.01 eV (0.3% of the gap). In 59 cases from across this kind, a search with three times the starts found an HSE06 state that was over 0.1 eV lower (4% of a typical gap) at 10 of 195 charges, by up to 0.85 eV, though at none in a Mo or W dichalcogenide.", "definitions": "A defect counts as named while its guests stay near their sites and no other atom leaves its own by most of a bond. Other defects of the same atoms, such as swaps, weren't searched in full. Charge transition levels are thermodynamic, between the lowest shapes and spins found at each charge, and include the weakly screened energy of charging a sheet in vacuum. Of the band gaps, only the screened hybrid's and G₀W₀'s have that energy too, so a level just beyond another method's edge (a negative depth) can be inside a free sheet's gap. The screened hybrid's depths can be a few tenths of an eV too large, as its gap is mostly wider than G₀W₀'s and lacks spin–orbit coupling. A substrate or a dielectric would narrow the gap, and make donors and acceptors shallower. A carrier spreads over the cell if its mean weight on the outer half of the atoms is over 60% of that on all. A charge that is only such a carrier isn't counted, and a method that doesn't hold a charge has no value for its levels. A defect that is positive at mid-gap acts as a donor, and one that is negative as an acceptor, while a neutral one may still be a deep trap. There two charges are given where a level lies within 0.1 eV, and a neutral defect's spread carrier counts as given up. The screening length is 2π times the in-plane polarisability. One-electron levels are Kohn–Sham eigenvalues above that method's valence band, aligned by the far atoms with no charge correction. They're among the ten bands on either side of the last filled one, less those that spread over the cell. Without spin or spin–orbit coupling each holds two electrons. HSE06's solid reservoirs have r²SCAN+rVV10's cells, which are scaled to its own minimum unless they hold layers, chains or molecules. In a limit that is rich in one of the host's elements, the monolayer sets the other's, and no further compound is considered. A method in which the monolayer is unstable against its elements has no such limits. Heights count from the bent sheet, and nearest atoms are in Å from the defect's middle, with z along the normal. Moments are Hirshfeld's. A small v is a vacancy.", "notes": ["In_ad(-1) has another spin within 0.05 eV in HSE06, so its spin is undecided.", "At the charge +2, r²SCAN+rVV10 didn't hold a further hole at the defect.", "At the charge -2, r²SCAN+rVV10 didn't hold a further electron at the defect."], "host_values": {"lattice_constants_Å": {"HSE06": [3.087], "r²SCAN+rVV10": [3.109], "rev-vdW-DF2": [3.107]}, "bonds_in_HSE06_Å": {"Mo–S": [2.37]}, "band_gap_eV": {"HSE06": 2.5, "screened hybrid": 3.01, "r²SCAN+rVV10": 2.03, "rev-vdW-DF2": 1.81, "r²SCAN+rVV10 with spin–orbit coupling": 1.92}, "valence_band_from_the_vacuum_eV": {"HSE06": -6.28, "screened hybrid": -6.58, "r²SCAN+rVV10": -6.1, "rev-vdW-DF2": -6.07, "r²SCAN+rVV10 with spin–orbit coupling": -6.03}, "static_screening_length_in_r²SCAN+rVV10_Å": 41.1, "formation_energy_eV_per_formula_unit": {"HSE06": -2.88, "r²SCAN+rVV10": -2.73, "rev-vdW-DF2": -2.64}}, "formation_energy_when_neutral_eV": {"from solid In (I4/mmm)": {"HSE06": 1.42, "r²SCAN+rVV10": 1.33, "rev-vdW-DF2": 1.09}}, "energy_released_as_the_free_neutral_atom_joins_the_sheet_eV": {"HSE06": 0.9, "r²SCAN+rVV10": 1.31, "rev-vdW-DF2": 1.34}, "charge_with_the_Fermi_level_at_mid_gap": {"HSE06": "+1", "screened hybrid": "+1", "r²SCAN+rVV10": "+1", "rev-vdW-DF2": "+1"}, "charges_stable_within_the_gap": {"HSE06": [1, 0], "screened hybrid": [1, 0, -1]}, "charge_transition_levels": [{"transition": "(+1/0)", "from_the_vacuum_eV": {"HSE06": -4.49, "screened hybrid": -4.56, "r²SCAN+rVV10": -4.64, "rev-vdW-DF2": -4.8, "r²SCAN+rVV10 with spin–orbit coupling": -4.65}, "above_the_valence_band_eV": {"HSE06": 1.79, "screened hybrid": 2.01, "r²SCAN+rVV10": 1.47, "rev-vdW-DF2": 1.26, "r²SCAN+rVV10 with spin–orbit coupling": 1.38}, "below_the_conduction_band_eV": {"HSE06": 0.71, "screened hybrid": 1.0, "r²SCAN+rVV10": 0.56, "rev-vdW-DF2": 0.55, "r²SCAN+rVV10 with spin–orbit coupling": 0.54}}, {"transition": "(0/-1)", "from_the_vacuum_eV": {"HSE06": -3.6, "screened hybrid": -3.72, "r²SCAN+rVV10": -3.84, "rev-vdW-DF2": -4.01, "r²SCAN+rVV10 with spin–orbit coupling": -3.85}, "above_the_valence_band_eV": {"HSE06": 2.68, "screened hybrid": 2.86, "r²SCAN+rVV10": 2.26, "rev-vdW-DF2": 2.05, "r²SCAN+rVV10 with spin–orbit coupling": 2.18}, "below_the_conduction_band_eV": {"HSE06": -0.18, "screened hybrid": 0.16, "r²SCAN+rVV10": -0.24, "rev-vdW-DF2": -0.24, "r²SCAN+rVV10 with spin–orbit coupling": -0.26}}], "agreement_of_the_methods": "HSE06, r²SCAN+rVV10 and rev-vdW-DF2 agree on the sign of the formation energy from the elements, and span 0.33 eV, or 23% of the largest. HSE06, screened hybrid, r²SCAN+rVV10 and rev-vdW-DF2 agree on its charge at mid-gap. From the vacuum, the 4 functionals' (+1/0) levels span 0.31 eV, or 12% of HSE06's gap. From the vacuum, the 4 functionals' (0/-1) levels span 0.41 eV, or 16% of HSE06's gap.", "states": [{"charge": 1, "method": "HSE06", "net_spin_μB": 0, "structure": "One In lies 2.41 Å beyond the sheet's outer plane of atoms, in line with a site of Mo along the normal, with 3 S at 3.01 Å.", "Bader_charges_e": ["In +0.81"], "one_electron_levels_in_the_gap_eV": {"HSE06": ["2.33 (×3): empty, 46% on Mo, 44% on S, 11% on In"], "r²SCAN+rVV10 with spin–orbit coupling": ["1.77 (×2): empty", "1.82 (×4): empty"]}, "charge_correction_eV": 1.03, "nearest_atoms": ["In 0.00 0.00 4.00", "S 0.00 1.80 1.59", "S 1.56 -0.90 1.59", "S -1.56 -0.90 1.59", "Mo 0.00 0.00 0.03"], "next_states_found": [{"higher_by_eV": {"HSE06": 0.09}, "net_spin_μB": 0, "structure": "One In lies 2.48 Å beyond the sheet's outer plane of atoms, in a hollow, with 3 S at 3.06 Å."}]}, {"charge": 0, "method": "HSE06", "net_spin_μB": 1, "structure": "One In lies 2.36 Å beyond the sheet's outer plane of atoms, in line with a site of Mo along the normal, with 3 S at 2.90 (×2) and 3.05 Å.", "largest_moments_μB": ["Mo 0.39", "In 0.12", "Mo 0.05", "Mo 0.05"], "Bader_charges_e": ["In +0.69"], "one_electron_levels_in_the_gap_eV": {"HSE06": ["1.90: up, filled, 52% on Mo, 37% on S, 10% on In"], "r²SCAN+rVV10 with spin–orbit coupling": ["1.71: filled", "1.81: empty"]}, "nearest_atoms": ["In 0.00 0.00 3.94", "S 0.16 1.69 1.58", "S -1.39 -0.98 1.58", "S 1.72 -0.99 1.62", "Mo 0.23 -0.13 0.00"]}, {"charge": -1, "method": "HSE06", "net_spin_μB": 0, "structure": "One In lies 2.32 Å beyond the sheet's outer plane of atoms, in line with a site of Mo along the normal, with 3 S at 2.86 (×2) and 2.99 Å.", "Bader_charges_e": ["In +0.59"], "one_electron_levels_in_the_gap_eV": {"HSE06": ["1.98: filled, 49% on Mo, 42% on S, 9% on In"], "r²SCAN+rVV10 with spin–orbit coupling": ["1.72 (×2): filled"]}, "charge_correction_eV": 0.72, "nearest_atoms": ["In 0.00 0.00 3.90", "S -1.33 -1.00 1.58", "S 0.21 1.65 1.58", "S 1.75 -1.01 1.70", "Mo 0.34 -0.19 0.00"], "next_states_found": [{"higher_by_eV": {"HSE06": 0.01}, "net_spin_μB": 0, "structure": "One In lies 2.34 Å beyond the sheet's outer plane of atoms, bridging two atoms, with 2 S at 2.80 Å."}, {"higher_by_eV": {"HSE06": 0.02}, "net_spin_μB": 2, "structure": "One In lies 2.36 Å beyond the sheet's outer plane of atoms, leaning from its nearest atom, with 1 S at 2.76 Å."}]}], "run_times": ["r²SCAN+rVV10 single point in our DFT code (48 atoms): 12 s on 4 vCPUs (AMD EPYC).", "r²SCAN+rVV10 rough relaxations of the search, up to eight in turn, in our DFT code, 16 runs (49 atoms): 28 to 6,743 s each on 4 vCPUs (AMD EPYC 9755).", "relaxations with a learned potential, and not DFT (49 atoms): 8 s on one shared H100.", "r²SCAN+rVV10 single point in our DFT code, 5 runs (108 to 109 atoms): 25 to 116 s each on 16 vCPUs (AMD EPYC, AMD EPYC 9755).", "r²SCAN+rVV10 relaxation in our DFT code, 14 runs (109 atoms): 44 to 1,486 s each on 16 vCPUs (AMD EPYC 9755, Intel Xeon 6975P-C).", "HSE06 single point in our DFT code (108 atoms): 11 s on one H200.", "HSE06 relaxation in our DFT code, 11 runs (109 atoms): 11 to 47 s each on one H100.", "HSE06 search for a lower electronic state in our DFT code, 5 runs (109 atoms): 34 to 70 s each on one H100.", "r²SCAN+rVV10 search for a lower electronic state in our DFT code, 4 runs (109 atoms): 318 to 486 s each on 16 vCPUs (AMD EPYC 9755, Intel Xeon 6975P-C, Intel Xeon Platinum 8488C).", "screened hybrid single point in our DFT code (108 atoms): 22 s on one H200.", "screened hybrid single point with a search for a lower electronic state in our DFT code, 3 runs (109 atoms): 36 to 86 s each on one H100.", "rev-vdW-DF2 single point in our DFT code (108 atoms): 20 s on 16 vCPUs (AMD EPYC).", "rev-vdW-DF2 relaxation with a search for a lower electronic state in our DFT code, 3 runs (109 atoms): 79 to 201 s each on 16 vCPUs (AMD EPYC 9755, Intel Xeon 6975P-C).", "r²SCAN+rVV10 spin–orbit single point in our DFT code (108 atoms): 13 s on one H200.", "r²SCAN+rVV10 spin–orbit single point with a search for a lower electronic state in our DFT code, 3 runs (109 atoms): 18 to 41 s each on one H100."]}